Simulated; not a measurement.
{"formula": "Mg4In5Bi", "space_group": "Pmmm", "property": "electric field gradients and quadrupole couplings", "method": {"name": "r²SCAN", "program": "dft", "known_error": "In our tests on 74 crystals, 83 quadrupole couplings of various elements lay typically 10% from the measured ones, and within 25% four times in five, though small ones can be far off."}, "notes": ["Spin–orbit coupling is left out, which can move the gradients at and beside In and Bi. In our tests it moved some heavy elements' by next to nothing, and Bi's in Bi₂Se₃ by over half."], "caution": "Some of these results are doubtful; see the notes after them.", "values": {"sites": null}, "structure": {"cell": {"a": 3.282, "b": 4.444, "c": 16.679}, "sites": [["Mg", "2q", 0, 0, 0.0955], ["Mg", "2q", 0, 0, 0.2877], ["In", "1f", 0.5, 0.5, 0], ["In", "2t", 0.5, 0.5, 0.1921], ["In", "2t", 0.5, 0.5, 0.3842], ["Bi", "1c", 0, 0, 0.5]], "relaxed_in": "r²SCAN", "starting_structure": "a calculated one from the Alexandria database"}, "ground_state": {"method": "r²SCAN", "program": "dft", "energy_above_hull_meV_per_atom": 99, "magnetic_order": "none"}, "notes_on_the_results": {"notes": ["The gradients are for atoms at rest. Vzz is the tensor's principal value of largest size, in 10²¹ V/m², and η its asymmetry. C_Q is the size of eQVzz/h, for ²⁰⁹Bi, which has spin 9/2 and Q = −422 mb (arXiv:2503.19488). A site's number counts its element's sites in the structure's order. None is given as a value, since a gradient at Bi didn't settle.", "The gradient at Bi didn't settle, since its Vzz of about +6.95 changes by 2.40 on a coarser mesh of k-points.", "Vzz at other sites: Mg1 +0.14 (with η = 0.97, so of unsure sign), Mg2 −0.29, In1 −4.08, In2 −5.30, In3 −3.07.", "At another element's site that isn't called unsure, a coarser mesh of k-points may change the gradient by up to a quarter, or by 0.04 × 10²¹ V/m² where it is small."]}, "run_times": {"this_property": ["r²SCAN single point with electric field gradients, 2 runs (10 atoms, 800 eV cutoff): 40 s (792 k-points) and 62 s (1,680 k-points) on 16 vCPUs (AMD EPYC)."]}}